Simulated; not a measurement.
{"formula": "K2TlScBr6", "space_group": "R3", "property": "electric field gradients and quadrupole couplings", "method": {"name": "r²SCAN+rVV10", "program": "dft", "known_error": "In our tests on 74 crystals, 83 quadrupole couplings of various elements lay typically 10% from the measured ones, and within 25% four times in five, though small ones can be far off."}, "notes": ["The gradients are for atoms at rest. Vzz is the tensor's principal value of largest size. A coupling is the size of eQVzz/h, for the isotope's tabulated quadrupole moment Q (Stone, IAEA, INDC(NDS)-0833, 2021). A site's number counts its element's sites in the structure's order.", "Spin–orbit coupling is left out, which can move the gradients at and beside Tl. In our tests it moved some heavy elements' by next to nothing, and Bi's in Bi₂Se₃ by over half.", "We haven't compared a gradient at Tl with measurement, so the known error doesn't cover it.", "The remaining notes are on the crystal's structure and ground state.", "The gap of a halide in r²SCAN+rVV10 is typically 25 to 35% too narrow, by our tests."], "values": {"sites": {"K1": {"Vzz_1e21_V_per_m2": 1.28, "asymmetry": 0.0, "isotope": "39K", "quadrupole_coupling_size_MHz": 1.87, "highest_NQR_line_MHz": 0.934}, "K2": {"Vzz_1e21_V_per_m2": 0.63, "asymmetry": 0.0, "isotope": "39K", "quadrupole_coupling_size_MHz": 0.925, "highest_NQR_line_MHz": 0.462}, "Tl": {"Vzz_1e21_V_per_m2": 3.3, "asymmetry": 0.0}, "Sc": {"Vzz_1e21_V_per_m2": 0.106, "asymmetry": 0.0, "isotope": "45Sc", "quadrupole_coupling_size_MHz": 0.565, "highest_NQR_line_MHz": 0.121}, "Br1": {"Vzz_1e21_V_per_m2": 13.2, "asymmetry": 0.18, "Vzz_axis": "towards a neighbouring Sc", "isotope": "79Br", "quadrupole_coupling_size_MHz": 98.2, "highest_NQR_line_MHz": 49.4}, "Br2": {"Vzz_1e21_V_per_m2": 13.3, "asymmetry": 0.05, "Vzz_axis": "towards a neighbouring Sc", "isotope": "79Br", "quadrupole_coupling_size_MHz": 99.1, "highest_NQR_line_MHz": 49.6}}}, "structure": {"cell": {"a": 7.937, "c": 19.385}, "sites": [["K", "3a", 0, 0, 0], ["K", "3a", 0, 0, 0.4847], ["Tl", "3a", 0, 0, 0.2104], ["Sc", "3a", 0, 0, 0.7018], ["Br", "9b", 0.0351, 0.4142, 0.4438], ["Br", "9b", 0.0788, 0.6935, 0.2859]], "relaxed_in": "r²SCAN+rVV10", "starting_structure": "a calculated one from the Alexandria database"}, "ground_state": {"method": "r²SCAN+rVV10", "program": "dft", "energy_above_hull_meV_per_atom": 46, "magnetic_order": "none"}, "notes_on_the_results": {"notes": ["By Löwdin's projections, Br1's p orbital along the axis of Vzz holds 1.75 electrons, and the two across it 1.90 each on average; Br2's p orbital along the axis of Vzz holds 1.74 electrons, and the two across it 1.89 each on average. These counts move charge from anions to cations, so they compare only between sites with like neighbours, and to about 0.03 electron. In our tests an imbalance of under 0.2 electron followed the gradient poorly."]}, "run_times": {"this_property": ["r²SCAN+rVV10 single point with electric field gradients (10 atoms, 5×5×5 k-mesh): 70 s on 4 vCPUs (Intel Xeon).", "r²SCAN+rVV10 single point (10 atoms, 5×5×5 k-mesh): 52 s on 4 vCPUs (AMD EPYC).", "Together these used 8.1 vCPU-minutes."]}}